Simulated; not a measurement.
{"formula": "Hf2Te3", "space_group": "P2_1/m", "property": "band gap", "method": {"name": "HSE06, without phonons or spin–orbit coupling, but for the values that name the coupling", "program": "dft", "known_error": "In our tests HSE06 closed several narrow gaps, of up to 0.3 eV, and an optical one of 0.75 eV. A zero can also be false where the real crystal has a lower symmetry."}, "notes": ["The calculation keeps the crystal's symmetry, so it could miss a gap that needs orbitals or charges to order, or atoms to pair."], "caution": "The crystal's structure or ground state is in some doubt; see the notes after the results.", "structure": {"cell": {"a": 7.24, "b": 3.987, "c": 9.955, "beta": 104.49}, "sites": [["Hf", "2e", 0.1348, 0.25, 0.1583], ["Hf", "2e", 0.2893, 0.25, 0.4944], ["Te", "2e", 0.53, 0.25, 0.3098], ["Te", "2e", 0.744, 0.25, 0.0068], ["Te", "2e", 0.9798, 0.25, 0.6586]], "relaxed_in": "r²SCAN+rVV10", "starting_structure": "a calculated one from the Alexandria database"}, "values": {"band_gap_eV": 0.0, "band_gap_with_spin_orbit_eV": 0.0}, "ground_state": {"method": "r²SCAN+rVV10", "program": "dft", "energy_above_hull_meV_per_atom": 9, "band_gap_eV": 0.0, "band_gap_with_spin_orbit_eV": 0.0, "magnetic_order": "none"}, "notes_on_the_results": {"notes": ["The valence and conduction bands overlap, by at least 0.16 eV.", "When HSE06 is made self-consistent with spin–orbit coupling, any gap is still under 0.05 eV.", "The remaining notes are on the crystal's structure and ground state.", "The ground state's bands, in r²SCAN+rVV10, touch or overlap only slightly, and that functional can close a real gap."]}, "run_times": {"this_property": ["HSE06 single point with band energies (10 atoms, 70 k-points, bands at 9 k-points): 45 s on 16 vCPUs (AMD EPYC).", "HSE06+SOC single point with band energies (10 atoms, 70 k-points, bands at 1 k-point): 5.4 min on 16 vCPUs (AMD EPYC).", "Together these used 98 vCPU-minutes."]}}